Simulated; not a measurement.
{"formula": "Zr2PdSb", "space_group": "P2_1/m", "property": "optical response and colour of a metal", "method": {"name": "r²SCAN", "program": "dft", "known_error": "In our tests on 21 metals, its reflectance near 633 nm missed the measured one by 4 percentage points in the median, but by 19 to 28 in copper, TiN and AuAl₂, and in an earlier test by 38 in VN."}, "notes": ["The spectrum is that of independent particles, without local fields or spin–orbit coupling. The free electrons' damping isn't calculated, but taken as 0.1 eV. The transitions between bands are smeared by 0.1 eV, and their lifetimes, which would smooth peaks and dips, are left out.", "A reflectance is a flat surface's at normal incidence, and the colour is that of its mirror reflection in daylight. They and ε are means over polarisations. The film is free-standing and has that mean ε, and the sunlight is AM1.5G. The sphere is far smaller than the wavelength, and a value for a range is a mean over photon energy.", "The lowest plasmon is taken as the first energy at which ε₁ rises through zero with an ε₂ under 2, or under 5 if that zero is sharp. The strongest peak of energy loss can lie far higher. Over 8 eV ε₁ often grazes zero, so the plasmon can be many eV wide, and another zero could have counted. Its energy hasn't been tested against measurement."], "structure": {"cell": {"a": 5.645, "b": 4.046, "c": 7.958, "beta": 111.11}, "sites": [["Zr", "2e", 0.1957, 0.25, 0.4321], ["Zr", "2e", 0.2227, 0.25, 0.9203], ["Pd", "2e", 0.6773, 0.25, 0.3099], ["Sb", "2e", 0.6696, 0.25, 0.795]], "relaxed_in": "r²SCAN", "starting_structure": "a calculated one from the Alexandria database"}, "values": {"unscreened_plasma_energy_of_free_electrons_eV": 2.83, "least_unscreened_plasma_energy_over_polarisations_eV": 2.22, "polarisation_of_plasmon_and_onset": "in the direction in which the crystal conducts best", "lowest_plasmon_eV": 15.54, "interband_onset_eV": null, "reflectance_percent": {"450 nm": 46, "550 nm": 43, "633 nm": 45, "650 nm": 45}, "permittivity_at_633_nm": {"ε1": 4.6, "ε2": 15}, "interband_ε2": {"0.5 eV": 71, "0.75 eV": 47, "1 eV": 25, "1.25 eV": 18, "1.5 eV": 16, "2 eV": 14, "3 eV": 15, "5 eV": 10}, "colour_CIELAB": {"L*": 72, "a*": 1, "b*": -2, "C*": 2}, "sunlight_absorbed_by_an_opaque_piece_percent": 49, "daylight_through_a_10_nm_film_percent": 30, "width_of_hyperbolic_range_eV": 0.0, "absorption_of_a_small_sphere_in_water_um2_per_um3": {"400 to 700 nm": 14, "700 to 1350 nm": 7.2}, "mean_interband_ε2_from_800_to_2500_nm": 33}, "ground_state": {"method": "r²SCAN", "program": "dft", "energy_above_hull_meV_per_atom": 93, "magnetic_order": "none"}, "notes_on_the_results": {"notes": ["The free electrons' plasma energy is 2.83 eV (3.5 along b, 2.6 at 5° from a and 2.2 nearly perpendicular to the ab plane). The plasmon is given for light polarised in the direction in which the crystal conducts best. That polarisation's ε₁ first rises through zero at 1.17 eV, but with an ε₂ of 18 that is too damped to count as a plasmon. The lowest zero that is sharp, or has little loss, is the plasmon at 15.54 eV.", "For light polarised in the direction in which the crystal conducts best, the ε₂ of the transitions between bands is already over 1 at 0.3 eV, the lowest energy that is looked at, so no onset is given. A clear window, in which it stays under 1 just above the plasmon, is looked for only where the plasmon lies under 5 eV.", "At 633 nm, depending on the polarisation, the reflectance runs from 43 to 47%, a contrast of 5 points by the unrounded values.", "The absorption of a small sphere of it in water has no strong, clear peak between 0.5 and 5 eV, but rises to 47 μm² per μm³ by 5 eV. The sphere's plasmon needs ε₁ near −3.5 and a small ε₂.", "From 4.73 eV to 5.99 eV, ε₁ is negative for one polarisation and positive for another, and that is the widest of several such stretches. But to count as hyperbolic it has to be larger in size than ε₂ in both, and no such range is 0.05 eV wide. Within that stretch it comes nearest at 4.84 eV, where ε is −0.99 + 11i along b and 1.5 + 11i at 43° from a."]}, "run_times": {"this_property": ["r²SCAN single point with independent-particle optics (8 atoms, 336 k-points, 168-point k-mesh for the optics, 137 bands, k·p interpolation between the k-points): 2.0 min on 4 vCPUs (Intel Xeon)."]}}